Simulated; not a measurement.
{"formula": "Be2Ge2AsP3", "space_group": "C2", "property": "point defect", "of": {"defect": "C on P's site", "site": ["P", "2b", 0, 0.7838, 0.5]}, "method": {"name": "r²SCAN supercell at one k-point, searched from several starting structures in PBEsol, corrected for its size, and set against HSE06's band edges", "program": "VASP 6.6.1, with our DFT code for the band edges and the permittivity, and pydefect 0.10.1 for the correction", "known_error": "Twenty-four acceptors' levels were 0.26 eV from measured ones on average, and mostly too deep; formation energies were 0.5 eV off for Schottky and Frenkel pairs, nearly all in halides, and a like calculation of neutral oxygen vacancies was 0.8 eV off."}, "notes": ["Only the nearest neighbours are listed, so longer bonds may be left out."], "caution": "Some of these results are doubtful; see the notes after them.", "values": {"host_band_gap_eV": 1.48, "stable_charges": [0, -1], "transition_levels": [{"charges": "0/-1", "above_valence_band_eV": 0.04, "below_conduction_band_eV": 1.45, "kind": "shallow acceptor"}], "formation_energy_with_fermi_level_at_valence_band_top_eV": {"0": 2.48, "-1": 2.52}, "formation_energy_with_fermi_level_in_mid_gap_eV": 1.78, "growth_for_these_energies": {"favours_the_defect": "most", "chemical_potentials_from_elements_at_0_K_eV": {"C": 0.0, "P": -0.47}, "in_equilibrium_with": ["elemental C", "elemental Ge", "solid BeGeP₂ from the Materials Project", "solid Be₂C from the Materials Project"]}}, "structure": {"cell": {"a": 11.739, "b": 5.235, "c": 5.241, "beta": 116.47}, "sites": [["Be", "4c", 0.1283, 0, 0.87], ["Ge", "4c", 0.1265, 0.513, 0.3815], ["As", "2a", 0, 0.2265, 0], ["P", "2b", 0, 0.7838, 0.5], ["P", "4c", 0.2499, 0.2571, 0.7739]], "relaxed_in": "r²SCAN", "starting_structure": "a calculated one from the Open Quantum Materials Database"}, "ground_state": {"method": "r²SCAN", "program": "our DFT code", "energy_above_hull_meV_per_atom": 4, "magnetic_order": "none"}, "notes_on_the_results": {"notes": ["Charges from +1 to −1 were calculated, in a supercell of 48 atoms whose images lie 9.8 Å apart. There, at one mean-value k-point, away from Γ, VASP relaxed ten defect structures with PBEsol, and then, with r²SCAN, the best at each charge that the defect held. A relaxation stops, often at its first step in the second functional, once it is predicted to gain under 4 meV more in the first or 8 meV in the second, and that gain is counted. One that runs out of steps may have up to 50 meV left. The size correction (after Kumagai and Oba) uses a static permittivity of 11.0 to 11.3 by axis. Of two sites it is on the one that is lowest at a charge of −1, by 0.11 eV in PBEsol. Its other charges were started only there, and on another site its levels may differ.", "Aligned by the mean electrostatic potential, HSE06's valence-band top lies 0.26 eV below r²SCAN's, and its conduction-band bottom 0.17 eV above r²SCAN's, whose gap is 1.04 eV with the supercell's settings. Unless it is said below, a deep level stays put while those edges move, so its depth changes by that edge's shift.", "The level (0/−1) is shallow: no deeper state of its hole was found by a search that began in PBEsol, and a hydrogen-like model with a calculated band mass of 0.32 free-electron masses binds it by roughly 0.036 eV.", "At a charge of −1, it has 2 Be at 1.85 Å and 2 Ge at 1.98 Å, where P had 2 Be at 2.17 Å and 2 Ge at 2.33 Å.", "These energies put the crystal 4 meV per atom above its competing phases of other formulas, which is within the functional's error, so it is taken as level with them, which narrows the chemical potentials' range or fixes them.", "These numbers aren't settled, and are only for information. With the Fermi level at the valence-band top, the formation energy came out at 4.72 eV at a charge of +1.", "The remaining notes are on the crystal's structure and ground state.", "At its size, the gap in r²SCAN is typically 20 to 40% too narrow, by our tests, and can be under half the real one."]}, "run_times": {"this_property": ["Our DFT code, r²SCAN single point, 2 runs (8 atoms): 6 s (72 k-points) and 11 s (245 k-points) on 4 vCPUs (AMD EPYC).", "Our DFT code, HSE06 single point with band energies (8 atoms, 5×5×5 k-mesh, bands at 3 k-points): 60 s on 16 vCPUs (AMD EPYC).", "Our DFT code, r²SCAN single point with band energies (8 atoms, 128 k-points, bands at 4 k-points): 6 s on 4 vCPUs (AMD EPYC 9R45).", "Our DFT code, r²SCAN DFPT Γ-point phonons, permittivity and Born charges with their ground state (8 atoms, 147 k-points, 9×9×9 k-mesh for the density and further k-points of its own for the field's response): 51 s on 16 vCPUs (AMD EPYC).", "pydefect, finite-size charge corrections, 9 runs: 2 to 3 s each on 4 vCPUs, summing to 23 s.", "Its runs, timed or not, include those on the perfect crystal, and any on an element, but not those behind its hull of competing phases."]}}